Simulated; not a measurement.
{"formula": "MgHfO3", "space_group": "R-3", "property": "dielectric response", "method": {"name": "r²SCAN perturbation theory, at 0 K", "program": "dft", "known_error": "In our tests against measurements, in r²SCAN, electronic permittivities under 5, in transition metals' compounds, were typically 10% off (4 crystals), and static ones under 20 were 4% off (85, mostly measured at room temperature)."}, "notes": ["The indices and the reflectance, at normal incidence, hold well below the gap and above the vibrations, and the polarisability is by Clausius and Mossotti's relation. A single permittivity is a mean over directions, and the single index and the reflectance follow from the mean electronic permittivity. The principal indices are listed lowest first, and the birefringence is their spread.", "Tensors have x along a and y in the plane of a and b, and a Born tensor is that of the atom at its site's listed position, with a row for each direction of the field.", "The listed frequencies are harmonic, at Γ and transverse, with each degenerate set given once. Stability away from Γ wasn't calculated.", "The values leave out spin–orbit coupling.", "The remaining notes are on the crystal's structure and ground state.", "The gap in r²SCAN is typically 20 to 30% too narrow, by our tests."], "caution": "The crystal's structure or ground state is in some doubt; see the notes after the results.", "structure": {"cell": {"a": 5.303, "c": 14.121}, "sites": [["Mg", "6c", 0, 0, 0.145], ["Hf", "6c", 0, 0, 0.3564], ["O", "18f", 0.0057, 0.3028, 0.2513]], "relaxed_in": "r²SCAN", "starting_structure": "a calculated one from the Alexandria database"}, "values": {"static_permittivity": 13.9, "electronic_permittivity": 3.71, "ionic_permittivity": 10.2, "refractive_index": 1.93, "principal_refractive_indices": [1.834, 1.97, 1.97], "birefringence": 0.136, "reflectance_below_the_gap": 0.1, "electronic_polarisability_Å3_per_formula_unit": 6.49, "static_permittivity_tensor": [[14.7, 0, 0], [0, 14.7, 0], [0, 0, 12.2]], "electronic_permittivity_tensor": [[3.88, 0, 0], [0, 3.88, 0], [0, 0, 3.36]], "born_charges_e": [{"site": "Mg", "mean": 2.29, "tensor": [[2.18, 0.05, 0], [-0.05, 2.18, 0], [0, 0, 2.51]]}, {"site": "Hf", "mean": 4.62, "tensor": [[5.16, 0.01, 0], [-0.01, 5.16, 0], [0, 0, 3.55]]}, {"site": "O", "mean": -2.3, "tensor": [[-1.82, -0.18, -0.47], [-0.14, -3.07, -0.04], [-0.46, -0.16, -2.02]]}], "infrared_active_frequencies_cm-1": [231, 286, 317, 346, 431, 451, 523, 667], "permittivity_that_each_adds": [0.9, 2.1, 4.5, 0.22, 1.21, 0.59, 0.63, 0.01], "other_optical_frequencies_cm-1": [131, 205, 266, 294, 334, 376, 448, 494, 603, 675], "highest_polar_longitudinal_frequency_cm-1": 718}, "ground_state": {"method": "r²SCAN", "program": "dft", "energy_above_hull_meV_per_atom": 56, "magnetic_order": "none"}, "notes_on_the_results": {"notes": ["Of the 10.2 that the ions add to the mean permittivity, 4.50 comes from the vibration at 317 cm⁻¹ (kinetic energy 58% O and 41% Mg), 2.10 from that at 286 cm⁻¹ (82% O and 11% Mg) and 1.21 from that at 431 cm⁻¹ (96% O). The lowest vibration that adds 0.1 or more is at 231 cm⁻¹ (47% Mg, 30% O and 23% Hf), and adds 0.90. The polar vibrations' mean frequency, weighted by what each adds and taken over inverse squares, is 317 cm⁻¹.", "The lowest optical vibration's kinetic energy is 97% Hf, and the highest one's 100% O.", "The structure's symmetry forbids piezoelectricity.", "The remaining notes are on the crystal's structure and ground state.", "Another structure of this formula, one from Alexandria in space group R3c, lies 24 meV per atom below the crystal."]}, "run_times": {"this_property": ["r²SCAN DFPT Γ-point phonons, permittivity and Born charges with their ground state (10 atoms, 98 k-points, further k-points of its own for the field's response): 20 s on 16 vCPUs (AMD EPYC)."]}}